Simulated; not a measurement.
{"formula": "Al2SiO5", "space_group": "Pnma", "property": "Seebeck coefficient against doping and temperature", "of": {"carriers": "electrons"}, "method": {"name": "Boltzmann equation at a constant relaxation time, on HSE06's bands with spin–orbit coupling, as our own script fitted them to its levels and r²SCAN's", "program": "The DFT code and BoltzTraP2 26.3.1"}, "notes": ["BoltzTraP2 interpolated the bands from 178 k-points that symmetry leaves distinct, and misses further points near the edges by about 2 meV.", "Each mass is that of one parabolic band with as many electrons and the same conductivity or Seebeck coefficient.", "The values without an axis are for grains of all orientations side by side.", "While one sign of carrier conducts, the coefficient depends on how the relaxation time changes with energy, and not on its length. The second set of values has scattering in proportion to the density of states, which in doped crystals missed measurements by more, nearly always falling short, and sometimes had the wrong sign.", "The highest power factor is sought among the dopings of 10¹⁷ to 10²¹ per cm³ that give the coefficient the carriers' own sign, and leave the Fermi level within 0.5 eV of the gap.", "Doping only moves the Fermi level in the static crystal's bands, which is crude at 10²¹ per cm³. Phonon drag and polarons are left out, and whether the crystal can be so doped or so heated isn't calculated.", "The remaining notes are on the crystal's structure and ground state.", "The gap in r²SCAN is typically 20 to 30% too narrow, by our tests."], "caution": "Some of these results are doubtful; see the notes after them.", "structure": {"cell": {"a": 7.68, "b": 5.767, "c": 7.499}, "sites": [["Al", "4a", 0, 0, 0], ["Al", "4c", 0.1549, 0.25, 0.3575], ["Si", "4c", 0.3403, 0.25, 0.8464], ["O", "4c", 0.0017, 0.25, 0.5231], ["O", "4c", 0.0665, 0.25, 0.1431], ["O", "4c", 0.4091, 0.25, 0.6399], ["O", "8d", 0.2227, 0.0143, 0.8742]], "relaxed_in": "r²SCAN", "starting_structure": "a measured one from the Crystallography Open Database"}, "values": {"net_doping_per_cm3": [1e+18, 1e+19, 1e+20, 1e+21], "seebeck_coefficient_microvolt_per_K": {"300 K": [-383, -194, -59, null], "600 K": [-473, -278, -110, null], "900 K": [-526, -330, -149, null]}, "seebeck_coefficient_with_scattering_by_density_of_states_microvolt_per_K": {"300 K": [-335, -153, -38, null], "600 K": [-425, -233, -76, null], "900 K": [-478, -282, -109, null]}, "seebeck_coefficient_by_axis_microvolt_per_K": {"a": {"300 K": [-383, -194, -59, null], "600 K": [-473, -278, -110, null], "900 K": [-526, -330, -149, null]}, "b": {"300 K": [-383, -194, -59, null], "600 K": [-473, -278, -109, null], "900 K": [-526, -330, -149, null]}, "c": {"300 K": [-383, -194, -58, null], "600 K": [-473, -278, -110, null], "900 K": [-526, -330, -149, null]}}, "conductivity_over_relaxation_time_1e18_per_ohm_m_s": {"300 K": [0.066, 0.65, 6.3, null], "600 K": [0.064, 0.64, 6.2, null], "900 K": [0.063, 0.63, 6.1, null]}, "conductivity_over_relaxation_time_by_axis_1e18_per_ohm_m_s": {"a": {"300 K": [0.064, 0.64, 6.2, null], "600 K": [0.063, 0.63, 6.1, null], "900 K": [0.062, 0.62, 6.0, null]}, "b": {"300 K": [0.07, 0.7, 6.7, null], "600 K": [0.069, 0.68, 6.6, null], "900 K": [0.067, 0.67, 6.5, null]}, "c": {"300 K": [0.063, 0.63, 6.0, null], "600 K": [0.062, 0.61, 5.9, null], "900 K": [0.06, 0.6, 5.9, null]}}, "fermi_level_above_the_conduction_band_bottom_eV": {"300 K": [-0.05, 0.02, 0.18, null], "600 K": [-0.15, -0.03, 0.17, null], "900 K": [-0.28, -0.1, 0.15, null]}, "conductivity_mass_in_electron_masses": {"300 K": [0.43, 0.43, 0.45, null], "600 K": [0.44, 0.44, 0.45, null], "900 K": [0.45, 0.45, 0.46, null]}, "seebeck_mass_in_electron_masses": {"300 K": [0.42, 0.42, 0.43, null], "600 K": [0.43, 0.43, 0.43, null], "900 K": [0.43, 0.43, 0.43, null]}, "highest_power_factor_over_relaxation_time_1e10_W_per_m_K2_s": {"300 K": 2.7, "600 K": 7.6, "900 K": 14}, "doping_at_that_power_factor_per_cm3": {"300 K": 3e+19, "600 K": 7e+19, "900 K": 1e+20}, "seebeck_coefficient_at_that_power_factor_microvolt_per_K": {"300 K": -129, "600 K": -131, "900 K": -134}, "gap_of_these_bands_eV": 7.07}, "ground_state": {"method": "r²SCAN", "program": "dft", "energy_above_hull_meV_per_atom": 0, "magnetic_order": "none"}, "notes_on_the_results": {"notes": ["The bands are r²SCAN's, corrected by a fit to HSE06's own levels at 38 k-points. Near the edges the fit misses a point that is left out of it by about 2 meV, on average.", "The bands have a gap of 7.07 eV, against a gap of 5.96 eV in r²SCAN with spin–orbit coupling.", "Within 0.3 eV of their bottom, the conduction bands have minima at Γ (one valley).", "A null Seebeck coefficient at one doping is where the Fermi level would lie over 0.5 eV beyond the gap, which wasn't calculated."], "on_the_method": {"known_error": "In our only tests with gaps over 1 eV in r²SCAN, on three oxides and TiCoSb, whose gaps reach 2.2 eV, it fell short of all 14 measured coefficients, typically by a third."}}, "run_times": {"this_property": ["r²SCAN+SOC single point with band energies, 6 runs (32 atoms, 36 k-points): from 12 s (bands at 8 k-points) to 55 s (bands at 67 k-points) on 16 vCPUs, summing to 3.5 min.", "Gaussian-process model of a hybrid's correction to the bands, 3 runs: 2 s each on 4 vCPUs (Intel Xeon), summing to 6 s.", "HSE06+SOC single point with band energies, 5 runs (32 atoms, 3×3×3 k-mesh, bands at 6 k-points, light settings): 96 s to 3.0 min each on 32 vCPUs, summing to 9.7 min.", "BoltzTraP2, band interpolation and Boltzmann transport (32 atoms, 13 bands, 178 irreducible k-points): 6 s on 4 vCPUs (Intel Xeon).", "BoltzTraP2, band interpolation and search for valleys (32 atoms, 13 bands, 178 irreducible k-points): 2 s on 4 vCPUs (Intel Xeon).", "Together these used 6.1 vCPU-hours."]}}